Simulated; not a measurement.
{"series": "Exchange of Br in MBr4 with NH3, in the gas", "what_changes": "the central atom, M", "about": "These values are gathered from the members' own records, and the series may have further members that aren't given here. A pair of members is compared in the methods that have both. The methods disagree on it if two put it in opposite orders, each by more than any stated margin, and it's otherwise too close to tell if one is within that margin. Signs are counted likewise. A percentage is null where the mean size is within the margin. Agreement between methods doesn't show that they're right.", "quantities": [{"quantity": "the reaction's enthalpy at 298 K, in kJ/mol", "methods_and_checks": ["Single points, in Gaussian bases, on PBE0-D3(BJ) structures, with shared vibrational and spin–orbit terms. CCSD(T) is in a triple-zeta basis, with MP2's correction to quadruple zeta. A member may never have been made. The check that follows covers only the members that are marked as within it. On 30 measured exchange enthalpies (nearly all the mean, per ligand, of replacing all of a centre's halides, methyls or hydrides with HF or water), ωB97M-V is off by a mean of 5 kJ/mol (11%), and passes the marks that were set beforehand."], "members": [{"member": "TiBr4", "ωB97M-V": 54.9, "PBE0-D3(BJ)": 65.2, "r²SCAN-D4": 68.1, "ωB97M(2)": 73.6, "CCSD(T)": 62.4}, {"member": "ZrBr4", "ωB97M-V": 73.0, "PBE0-D3(BJ)": 80.4, "r²SCAN-D4": 81.0, "ωB97M(2)": 81.1, "CCSD(T)": 78.3}, {"member": "HfBr4", "ωB97M-V": 69.6, "PBE0-D3(BJ)": 75.7, "r²SCAN-D4": 74.2, "ωB97M(2)": 77.4, "CCSD(T)": 73.9}, {"member": "VBr4", "note": "CCSD(T) is unsure for the saddle, whose T1 diagnostic is 0.100. Its own record has more doubts.", "ωB97M-V": 29.1, "PBE0-D3(BJ)": 38.4, "r²SCAN-D4": 41.7, "ωB97M(2)": 49.2, "CCSD(T)": 30.9}, {"member": "MoBr4", "ωB97M-V": 48.3, "PBE0-D3(BJ)": 58.0, "r²SCAN-D4": 60.8, "ωB97M(2)": 58.9, "CCSD(T)": 52.0}, {"member": "WBr4", "ωB97M-V": 42.6, "PBE0-D3(BJ)": 50.9, "r²SCAN-D4": 53.5, "ωB97M(2)": 51.4, "CCSD(T)": 47.5}, {"member": "SiBr4", "note": "It's within the check.", "ωB97M-V": 10.3, "PBE0-D3(BJ)": 16.4, "r²SCAN-D4": 13.0, "ωB97M(2)": 12.8, "CCSD(T)": 10.4}, {"member": "GeBr4", "ωB97M-V": 48.0, "PBE0-D3(BJ)": 53.0, "r²SCAN-D4": 49.9, "ωB97M(2)": 48.8, "CCSD(T)": 45.9}, {"member": "SnBr4", "ωB97M-V": 85.0, "PBE0-D3(BJ)": 89.7, "r²SCAN-D4": 86.7, "ωB97M(2)": 86.1, "CCSD(T)": 82.5}], "agreement": {"margin": 4.0, "all methods": {"on_each_member's_sign": {"agree": 9, "disagree": 0}, "on_each_pair's_order": {"agree": 30, "disagree": 0, "too_close_to_tell": 6}}, "PBE0-D3(BJ) against ωB97M-V": {"on_each_member's_sign": {"agree": 9, "disagree": 0}, "on_each_pair's_order": {"agree": 33, "disagree": 0, "too_close_to_tell": 3}, "mean_difference": 7.43, "mean_absolute_difference_as_percent_of_the_mean_size": 14.5, "mean_absolute_difference_in_changes_between_members_as_percent_of_their_mean_size": 9.2}, "r²SCAN-D4 against ωB97M-V": {"on_each_member's_sign": {"agree": 9, "disagree": 0}, "on_each_pair's_order": {"agree": 33, "disagree": 0, "too_close_to_tell": 3}, "mean_difference": 7.57, "mean_absolute_difference_as_percent_of_the_mean_size": 14.8, "mean_absolute_difference_in_changes_between_members_as_percent_of_their_mean_size": 21.2}, "ωB97M(2) against ωB97M-V": {"on_each_member's_sign": {"agree": 9, "disagree": 0}, "on_each_pair's_order": {"agree": 30, "disagree": 0, "too_close_to_tell": 6}, "mean_difference": 8.72, "mean_absolute_difference_as_percent_of_the_mean_size": 17.0, "mean_absolute_difference_in_changes_between_members_as_percent_of_their_mean_size": 30.0}, "CCSD(T) against ωB97M-V": {"on_each_member's_sign": {"agree": 9, "disagree": 0}, "on_each_pair's_order": {"agree": 33, "disagree": 0, "too_close_to_tell": 3}, "mean_difference": 2.56, "mean_absolute_difference_as_percent_of_the_mean_size": 7.0, "mean_absolute_difference_in_changes_between_members_as_percent_of_their_mean_size": 15.1}}}, {"quantity": "the saddle point's enthalpy over the separate reactants at 298 K, in kJ/mol", "methods_and_checks": ["Single points, in Gaussian bases, on PBE0-D3(BJ) structures, with shared vibrational and spin–orbit terms. CCSD(T) is in a triple-zeta basis, with MP2's correction to quadruple zeta. A member may never have been made. The check that follows covers only the members that are marked as within it. A check on 9 measured activation energies (of β-hydride elimination from alkyls of B, Al and Ga, and of the decay of SiH4, Si2H6 and GeH4) missed its marks, as only 5 gave a saddle in PBE0. With ωB97M-V added for such saddles, 9 of the same cases give one, and ωB97M-V is off by a mean of 10 kJ/mol (6.3%), and most on Si2H6, whose saddle lies under its products. Its changes between like molecules are 83% off, and too few are clear for a verdict. Any complex of the two reactants isn't calculated here. Where a Lewis acid meets a base such as NH3 or H2O, the barrier from their complex can be higher by 100 kJ/mol or more."], "members": [{"member": "TiBr4", "ωB97M-V": 80.0, "PBE0-D3(BJ)": 67.2, "r²SCAN-D4": 65.1, "ωB97M(2)": 91.8, "CCSD(T)": 82.3}, {"member": "ZrBr4", "ωB97M-V": 75.5, "PBE0-D3(BJ)": 69.0, "r²SCAN-D4": 68.4, "ωB97M(2)": 82.5, "CCSD(T)": 78.3}, {"member": "HfBr4", "ωB97M-V": 73.3, "PBE0-D3(BJ)": 65.3, "r²SCAN-D4": 63.1, "ωB97M(2)": 79.6, "CCSD(T)": 76.1}, {"member": "VBr4", "note": "PBE0-D3(BJ) gave no saddle here that could be followed down to both sides, so for this barrier the structures and vibrations of the saddle and the reactants are ωB97M-V's. CCSD(T) is unsure for the saddle, whose T1 diagnostic is 0.100. Its own record has more doubts.", "ωB97M-V": 69.6, "PBE0-D3(BJ)": 55.0, "r²SCAN-D4": 49.8, "ωB97M(2)": 82.3}, {"member": "MoBr4", "ωB97M-V": 62.0, "PBE0-D3(BJ)": 60.6, "r²SCAN-D4": 63.5, "ωB97M(2)": 68.9, "CCSD(T)": 62.9}, {"member": "WBr4", "ωB97M-V": 52.8, "PBE0-D3(BJ)": 51.5, "r²SCAN-D4": 56.4, "ωB97M(2)": 57.4, "CCSD(T)": 56.0}, {"member": "SiBr4", "ωB97M-V": 56.6, "PBE0-D3(BJ)": 49.5, "r²SCAN-D4": 51.4, "ωB97M(2)": 59.1, "CCSD(T)": 61.1}, {"member": "GeBr4", "ωB97M-V": 65.8, "PBE0-D3(BJ)": 58.8, "r²SCAN-D4": 59.3, "ωB97M(2)": 67.4, "CCSD(T)": 68.5}, {"member": "SnBr4", "note": "In enthalpy the saddle lies below the separate products, so parting those takes more than this barrier.", "ωB97M-V": 73.7, "PBE0-D3(BJ)": 62.2, "r²SCAN-D4": 58.9, "ωB97M(2)": 74.1, "CCSD(T)": 71.1}], "agreement": {"margin": 4.0, "all methods": {"on_each_member's_sign": {"agree": 9, "disagree": 0}, "on_each_pair's_order": {"agree": 14, "disagree": 7, "too_close_to_tell": 15}}, "PBE0-D3(BJ) against ωB97M-V": {"on_each_member's_sign": {"agree": 9, "disagree": 0}, "on_each_pair's_order": {"agree": 23, "disagree": 1, "too_close_to_tell": 12}, "mean_difference": -7.8, "mean_absolute_difference_as_percent_of_the_mean_size": 11.5, "mean_absolute_difference_in_changes_between_members_as_percent_of_their_mean_size": 50.1}, "r²SCAN-D4 against ωB97M-V": {"on_each_member's_sign": {"agree": 9, "disagree": 0}, "on_each_pair's_order": {"agree": 17, "disagree": 3, "too_close_to_tell": 16}, "mean_difference": -8.16, "mean_absolute_difference_as_percent_of_the_mean_size": 13.7, "mean_absolute_difference_in_changes_between_members_as_percent_of_their_mean_size": 84.4}, "ωB97M(2) against ωB97M-V": {"on_each_member's_sign": {"agree": 9, "disagree": 0}, "on_each_pair's_order": {"agree": 27, "disagree": 1, "too_close_to_tell": 8}, "mean_difference": 5.98, "mean_absolute_difference_as_percent_of_the_mean_size": 8.8, "mean_absolute_difference_in_changes_between_members_as_percent_of_their_mean_size": 46.4}, "CCSD(T) against ωB97M-V": {"on_each_member's_sign": {"agree": 8, "disagree": 0}, "on_each_pair's_order": {"agree": 20, "disagree": 0, "too_close_to_tell": 8}, "mean_difference": 2.07, "mean_absolute_difference_as_percent_of_the_mean_size": 4.0, "mean_absolute_difference_in_changes_between_members_as_percent_of_their_mean_size": 19.2}}}]}